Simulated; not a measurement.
{"material": "amorphous SiO₂/largely crystalline HfO₂ with an oxide layer of 50% Ba and 50% P", "family": "dipole layers between amorphous silica and largely crystalline hafnia", "design": {"dopant": "P", "codopant": "Ba", "share": 50}, "added_cations_1e14_per_cm2": {"Ba": 3.63, "P": 3.63}, "method": "Learned potentials made this structure. NEP89 quenched the two films, and PET-MAD relaxed them, and then, with every mass set to 25 u, melted the middle of the stack at 5000 K, held it at 3200 K for 4.5 ps, cooled it to 1400 K in 9 ps and then to 100 K, and relaxed it. r²SCAN at 500 eV (PAW, Γ point, dipole correction) then relaxed it for up to 12 steps, towards 0.12 eV/Å. Atoms tagged 0 stayed where the potentials put them, and those tagged 2 moved as one body. The undoped stacks' and crystalline oxides' values were calculated beforehand in the DFT code, with the same PAW files. A threshold shift is the vacuum step of a blank, which is the same stack with a layer of HfO₂, less this stack's. In trials with P alone, no chain of bonds joined the silica to the hafnia in 3 of 16 cells. The shift of such a cell is that of two separate faces with the oxide between them, and not of a bonded gate stack.", "check_against_measurements": "This method missed its check: for six elements, differences between mean shifts were 0.32 V off, where 0.25 was allowed and predicting no change gives 0.44. That supports a large change's direction, and not its size. The other quantities are unchecked. No measured shift was compared for Ba. No measured shift was compared for P.", "limits": "There is no silicon channel, gate metal or fixed charge, and the layer was put at the interface by hand. The potentials have no explicit long-range electrostatics. PET-MAD's energies favour large dipoles more than r²SCAN's do, so it probably exaggerates differences between layers. The slab's free faces can set its gap. The melt's height is fixed by an assumed volume for each oxide, which the added thickness mostly repeats.", "note": "This is one small glass. Its step scatters from glass to glass by 0.6 to 1.2 V, depending on the layer, so only the mean of many is a prediction. A state's shares are as the DFT code divides it among the atoms, and another division would give other shares.", "zero_of_the_shifts": "The blank only adds HfO₂ to HfO₂, which should shift nothing, yet its vacuum step lies 0.26 ± 0.05 V from that of the stack with no layer, for an unknown cause. So the zero of these shifts is unsure by about that much, and those from the blank were mostly more negative than the measured ones.", "threshold_shift_of_all_cells_V": {"mean": -0.84, "standard_error": 0.082, "cells": 128, "mean_from_the_stack_with_no_layer": -0.575}, "r2SCAN": {"vacuum_step_hafnia_less_silica_eV": -1.545, "slab_gap_eV": 3.569, "highest_filled_state_shares": {"Si": 0.04, "O": 0.93, "Hf": 0.0, "Ba": 0.02, "P": 0.0}, "lowest_empty_state_shares": {"Si": 0.0, "O": 0.39, "Hf": 0.61, "Ba": 0.0, "P": 0.0}, "threshold_shift_V": 0.304, "largest_force_left_eV_per_angstrom": 0.071, "dopants": {"Ba": {"effective_coordination_number": 6.52, "oxygen_bond_angstrom": 2.765, "share_of_its_oxygens_on_Si": 0.32, "share_of_its_oxygens_on_Hf": 0.45}, "P": {"effective_coordination_number": 3.9, "oxygen_bond_angstrom": 1.536, "share_of_its_oxygens_on_Si": 0.0, "share_of_its_oxygens_on_Hf": 0.69}}, "Si_O_Si_bridges": 46, "oxygens_on_one_Si": 4, "O_O_bonds": 0}, "structure_from_the_learned_potentials": {"cell_angstrom": [10.5, 10.5, 30.0], "elements": "Si Si O O O O Si Si O Si Si Si O O Si O O O O O Si Si Si O Si Si O O Si Si O Si O O O O O Si Si O O O O O O O O O O O Si O Si O O O Si O O O Si O O O O O O O O Si Si O O O O O Hf Hf Hf O O O Hf O O O O O Hf O Hf O Hf O O O O Hf O O Hf O Hf Hf Hf O O Hf Hf O Hf O O O O O Hf O O O O O Hf Hf Hf O Hf O Hf O O O O O O Hf O O O O O Hf O Hf O Ba O O P O O Ba O P O O O P P Ba O Ba O O O O", "tags": "1110111010001000001010101001111100010000111001100100101001011110011001011121111112121222212121211222122211121122221211122121211222111122222211211111111111111111111111", "positions_angstrom": [[1.217, 0.663, 11.927], [8.291, 0.899, 9.283], [2.112, 5.832, 9.697], [2.651, 1.291, 7.265], [3.129, 8.832, 13.409], [10.062, 7.954, 11.074], [4.067, 8.072, 12.391], [8.625, 1.405, 6.156], [7.708, 6.656, 12.597], [2.862, 2.906, 7.196], [1.826, 6.92, 8.548], [10.411, 3.842, 6.106], [3.659, 6.451, 12.543], [6.499, 3.457, 7.429], [7.624, 4.631, 7.473], [4.256, 3.054, 6.274], [7.015, 5.874, 6.649], [8.949, 10.359, 5.733], [8.134, 9.28, 12.281], [7.37, 8.236, 5.607], [9.543, 9.395, 11.416], [3.783, 0.12, 7.302], [2.916, 4.447, 9.977], [3.461, 9.398, 6.271], [7.178, 8.033, 11.871], [7.291, 8.768, 8.814], [8.755, 1.414, 7.799], [8.073, 4.624, 14.328], [0.476, 3.366, 11.583], [8.253, 3.937, 10.311], [0.204, 1.809, 11.372], [4.277, 4.95, 12.463], [2.096, 7.242, 5.402], [6.136, 8.044, 7.923], [7.091, 1.838, 5.669], [2.52, 2.59, 15.341], [9.135, 4.276, 7.018], [0.604, 6.722, 5.89], [6.324, 7.329, 6.46], [3.176, 3.6, 8.654], [2.118, 1.371, 13.089], [0.184, 10.034, 12.475], [8.012, 2.345, 10.005], [7.843, 4.937, 9.037], [9.776, 2.42, 5.524], [7.233, 7.971, 10.233], [1.631, 8.402, 9.202], [1.421, 3.504, 6.689], [3.222, 7.095, 7.725], [9.807, 4.209, 10.843], [3.409, 7.758, 6.247], [8.639, 8.682, 7.854], [7.283, 5.135, 13.003], [4.869, 7.239, 5.738], [3.656, 8.404, 10.846], [10.0, 7.893, 5.624], [8.78, 8.806, 6.206], [2.111, 0.061, 10.727], [7.026, 10.352, 9.061], [7.412, 4.248, 11.65], [2.209, 2.892, 13.815], [3.462, 3.767, 13.195], [1.888, 3.641, 10.883], [5.224, 0.85, 7.078], [3.758, 9.966, 8.764], [0.816, 3.651, 13.178], [4.278, 4.632, 10.85], [0.204, 5.249, 5.269], [0.657, 6.54, 7.507], [2.776, 9.346, 9.887], [5.748, 2.313, 6.557], [9.299, 10.467, 10.17], [3.319, 4.302, 18.985], [6.258, 0.874, 19.105], [7.824, 2.551, 24.726], [1.111, 7.608, 15.57], [2.228, 2.668, 19.464], [4.716, 4.331, 20.593], [7.297, 2.638, 18.912], [6.012, 4.242, 19.02], [5.682, 6.627, 17.734], [2.574, 6.056, 24.719], [9.707, 7.601, 20.584], [10.266, 2.554, 24.668], [10.458, 0.113, 16.636], [7.826, 6.05, 24.721], [2.567, 9.555, 24.723], [10.219, 7.807, 22.712], [8.97, 7.803, 24.298], [1.976, 9.89, 18.513], [6.384, 9.551, 23.198], [0.851, 2.45, 21.083], [8.971, 0.8, 24.3], [0.73, 6.022, 21.117], [7.497, 4.298, 22.909], [6.005, 6.201, 20.844], [8.678, 5.869, 20.751], [3.718, 0.802, 24.299], [4.97, 0.801, 22.714], [7.499, 0.799, 22.912], [8.708, 4.27, 16.233], [4.97, 7.8, 22.712], [3.718, 7.804, 24.296], [3.72, 4.303, 24.3], [9.986, 0.897, 20.565], [4.443, 8.49, 16.519], [2.176, 6.11, 17.333], [1.134, 6.056, 23.192], [7.368, 5.832, 18.99], [8.056, 7.752, 19.254], [6.384, 6.05, 23.197], [7.498, 7.802, 22.91], [4.97, 4.301, 22.715], [10.221, 0.802, 22.713], [7.225, 3.085, 16.954], [10.267, 6.055, 24.666], [1.896, 5.971, 19.366], [0.504, 1.488, 18.754], [3.507, 2.675, 21.049], [2.248, 7.806, 22.904], [2.249, 0.805, 22.907], [6.101, 9.503, 21.079], [6.383, 2.548, 23.199], [7.195, 9.608, 19.371], [1.131, 9.556, 23.193], [0.251, 7.294, 18.979], [4.747, 1.054, 20.507], [10.262, 9.556, 24.668], [1.134, 2.554, 23.195], [2.573, 2.555, 24.724], [3.502, 5.976, 20.818], [8.65, 4.204, 18.898], [8.75, 2.401, 20.604], [6.078, 2.622, 21.004], [5.009, 9.551, 24.666], [8.971, 4.299, 24.296], [5.015, 2.551, 24.672], [5.016, 6.055, 24.672], [7.819, 9.551, 24.731], [2.249, 4.304, 22.909], [5.246, 8.642, 18.98], [9.883, 4.223, 20.589], [10.22, 4.3, 22.71], [4.587, 7.719, 20.722], [5.679, 8.247, 12.458], [4.306, 4.352, 16.36], [2.675, 7.898, 19.809], [5.673, 5.023, 13.296], [2.237, 9.386, 19.863], [1.012, 9.567, 20.865], [0.047, 5.424, 16.093], [0.972, 7.004, 12.833], [6.847, 8.937, 17.278], [1.427, 6.142, 15.969], [3.657, 1.466, 18.857], [0.804, 4.254, 19.196], [8.743, 0.858, 18.368], [5.516, 8.142, 17.479], [10.036, 1.255, 17.504], [9.444, 8.1, 16.844], [8.911, 9.682, 20.562], [2.596, 10.106, 15.606], [9.885, 2.576, 16.781], [8.057, 5.906, 17.082], [3.464, 9.867, 20.722], [2.331, 5.5, 14.948]]}, "structure_after_r2SCAN": {"cell_angstrom": [10.5, 10.5, 30.0], "elements": "Si Si O O O O Si Si O Si Si Si O O Si O O O O O Si Si Si O Si Si O O Si Si O Si O O O O O Si Si O O O O O O O O O O O Si O Si O O O Si O O O Si O O O O O O O O Si Si O O O O O Hf Hf Hf O O O Hf O O O O O Hf O Hf O Hf O O O O Hf O O Hf O Hf Hf Hf O O Hf Hf O Hf O O O O O Hf O O O O O Hf Hf Hf O Hf O Hf O O O O O O Hf O O O O O Hf O Hf O Ba O O P O O Ba O P O O O P P Ba O Ba O O O O", "tags": "1110111010001000001010101001111100010000111001100100101001011110011001011121111112121222212121211222122211121122221211122121211222111122222211211111111111111111111111", "positions_angstrom": [[1.162, 0.683, 11.843], [8.254, 0.919, 9.273], [2.081, 5.838, 9.702], [2.651, 1.291, 7.265], [2.916, 8.93, 13.238], [9.893, 8.006, 10.995], [3.968, 8.158, 12.366], [8.625, 1.405, 6.156], [7.527, 6.722, 12.582], [2.862, 2.906, 7.196], [1.826, 6.92, 8.548], [10.411, 3.842, 6.106], [3.631, 6.526, 12.587], [6.499, 3.457, 7.429], [7.624, 4.631, 7.473], [4.256, 3.054, 6.274], [7.015, 5.874, 6.649], [8.949, 10.359, 5.733], [8.06, 9.332, 12.32], [7.37, 8.236, 5.607], [9.454, 9.445, 11.416], [3.783, 0.12, 7.302], [2.864, 4.438, 9.968], [3.461, 9.398, 6.271], [7.061, 8.119, 11.871], [7.291, 8.768, 8.814], [8.755, 1.414, 7.799], [7.976, 4.657, 14.15], [0.369, 3.353, 11.487], [8.163, 3.932, 10.285], [0.156, 1.799, 11.226], [4.155, 5.0, 12.474], [2.096, 7.242, 5.402], [6.136, 8.044, 7.923], [7.091, 1.838, 5.669], [2.129, 2.691, 15.294], [9.135, 4.276, 7.018], [0.604, 6.722, 5.89], [6.324, 7.329, 6.46], [3.176, 3.6, 8.654], [2.021, 1.46, 12.998], [0.125, 10.077, 12.441], [7.914, 2.347, 9.99], [7.843, 4.937, 9.037], [9.776, 2.42, 5.524], [7.148, 8.019, 10.248], [1.599, 8.4, 9.193], [1.421, 3.504, 6.689], [3.222, 7.095, 7.725], [9.706, 4.206, 10.784], [3.409, 7.758, 6.247], [8.639, 8.682, 7.854], [7.131, 5.176, 12.902], [4.869, 7.239, 5.738], [3.64, 8.362, 10.778], [10.0, 7.893, 5.624], [8.78, 8.806, 6.206], [2.086, 0.054, 10.688], [7.026, 10.352, 9.061], [7.258, 4.307, 11.552], [1.975, 2.971, 13.753], [3.246, 3.918, 13.258], [1.802, 3.646, 10.837], [5.224, 0.85, 7.078], [3.758, 9.966, 8.764], [0.61, 3.657, 13.072], [4.187, 4.64, 10.882], [0.204, 5.249, 5.269], [0.657, 6.54, 7.507], [2.76, 9.338, 9.86], [5.748, 2.313, 6.557], [9.248, 10.506, 10.177], [2.628, 4.661, 18.58], [5.559, 1.251, 18.716], [7.059, 2.957, 24.31], [0.458, 7.793, 15.089], [1.529, 3.036, 19.058], [3.991, 4.716, 20.179], [6.593, 2.995, 18.579], [5.34, 4.62, 18.64], [4.987, 7.009, 17.454], [1.809, 6.461, 24.303], [8.987, 7.989, 20.132], [9.501, 2.96, 24.252], [9.732, 0.281, 16.349], [7.061, 6.455, 24.305], [1.802, 9.96, 24.307], [9.455, 8.212, 22.296], [8.206, 8.209, 23.882], [1.362, 10.22, 18.092], [5.619, 9.956, 22.782], [0.112, 2.849, 20.673], [8.206, 1.206, 23.884], [-0.012, 6.416, 20.703], [6.732, 4.703, 22.493], [5.281, 6.596, 20.456], [7.961, 6.235, 20.306], [2.953, 1.208, 23.883], [4.205, 1.207, 22.298], [6.734, 1.204, 22.496], [8.199, 4.523, 16.123], [4.206, 8.206, 22.296], [2.953, 8.21, 23.88], [2.955, 4.709, 23.884], [9.236, 1.269, 20.179], [3.792, 8.744, 16.073], [1.636, 6.644, 17.016], [0.369, 6.462, 22.776], [6.683, 6.215, 18.569], [7.353, 8.136, 18.825], [5.619, 6.456, 22.781], [6.733, 8.208, 22.494], [4.205, 4.707, 22.299], [9.456, 1.208, 22.297], [6.584, 3.366, 16.631], [9.502, 6.461, 24.25], [1.197, 6.366, 18.971], [-0.162, 1.744, 18.412], [2.778, 3.052, 20.647], [1.483, 8.212, 22.488], [1.484, 1.211, 22.491], [5.36, 9.892, 20.66], [5.618, 2.954, 22.783], [6.5, 9.986, 18.948], [0.366, 9.961, 22.777], [-0.472, 7.67, 18.541], [4.031, 1.416, 20.098], [9.497, 9.961, 24.252], [0.37, 2.96, 22.779], [1.808, 2.96, 24.308], [2.787, 6.354, 20.408], [8.011, 4.559, 18.433], [8.03, 2.81, 20.213], [5.346, 3.007, 20.601], [4.244, 9.956, 24.25], [8.206, 4.705, 23.88], [4.25, 2.956, 24.256], [4.252, 6.46, 24.256], [7.054, 9.957, 24.315], [1.484, 4.71, 22.493], [4.483, 9.082, 18.554], [9.193, 4.612, 20.169], [9.456, 4.706, 22.294], [3.881, 8.11, 20.304], [5.578, 8.4, 12.473], [3.856, 4.616, 16.127], [1.925, 8.284, 19.508], [5.552, 5.001, 13.279], [1.529, 9.778, 19.474], [0.273, 9.994, 20.426], [-0.521, 5.719, 16.05], [0.937, 6.949, 12.528], [6.139, 9.302, 16.89], [0.821, 6.424, 15.713], [2.959, 1.823, 18.47], [0.123, 4.635, 18.789], [8.064, 1.16, 18.059], [4.818, 8.503, 17.101], [9.369, 1.462, 17.183], [8.64, 8.347, 16.15], [8.164, 10.053, 20.21], [1.914, 10.279, 15.346], [9.288, 2.76, 16.422], [7.302, 6.225, 16.658], [2.726, 10.273, 20.355], [1.7, 5.629, 14.779]]}, "run_times": ["melt and quench of 2 cells with the learned potential PET-MAD, 64 runs (166 atoms): 2,567 to 7,205 s each on 4 vCPUs (AMD EPYC, Intel Xeon).", "r²SCAN relaxation, 128 runs (166 atoms): 124 to 1,775 s each on 16 vCPUs (AMD EPYC, Intel Xeon).", "HSE06 single point, 4 runs (166 atoms): 391 to 830 s each on 16 vCPUs (AMD EPYC)."]}